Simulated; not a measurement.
{"formula": "MoMnCo4", "space_group": "F-43m", "property": "magnetocrystalline anisotropy and orbital moments", "method": {"name": "r²SCAN with spin–orbit coupling, by second variation with a local stand-in for r²SCAN's exchange–correlation kernel in the spins' response", "program": "dft", "known_error": "We haven't tested its orbital moments against measurements."}, "notes": ["Orbital moments are means over a site's atoms, within atomic spheres, in second variation, and positive where parallel to the atom's spin.", "The finest k-mesh has 512 points, with 52 empty bands and a smearing of 0.1 eV.", "The remaining notes are on the crystal's structure and ground state.", "r²SCAN puts the magnetic metals Cr, Fe and Co too low in energy beside many of their compounds, so one that has been made can seem unstable, most of all where that element is among its competing phases.", "r²SCAN can give a metal moments that are too large, or that the real one lacks, and can choose the wrong order."], "values": {"anisotropy_constant_MJ_per_m3": null, "spin_magnetisation_T": 1.51, "orbital_moments_μB": {"spins along a": {"Mo": -0.009, "Mn": 0.024, "Co": 0.074}}}, "structure": {"cell": {"a": 6.613}, "sites": [["Mo", "4a", 0, 0, 0], ["Mn", "4c", 0.25, 0.25, 0.25], ["Co", "16e", 0.6239, 0.6239, 0.6239]], "relaxed_in": "r²SCAN", "starting_structure": "a calculated one from the Alexandria database"}, "ground_state": {"method": "r²SCAN", "program": "dft", "energy_above_hull_meV_per_atom": 130, "magnetic_order": "ferrimagnetic"}, "notes_on_the_results": {"notes": ["Spin–orbit coupling is added to the collinear state by second variation. In r²SCAN the spin moments within atomic spheres are Mo −0.70, Mn 3.53, Co 1.80 μB.", "The crystal and its order are cubic, so to second order in the coupling no direction is favoured. The fourth-order constant that is left isn't calculated. In a metal it is usually some hundredths of a MJ/m³, but can be much more where an atom has a large orbital moment."]}, "run_times": {"this_property": ["r²SCAN single point with force-theorem magnetic anisotropy (6 atoms, 8×8×8 k-mesh, spin-polarised): 79 s on 4 vCPUs (Intel Xeon)."]}}